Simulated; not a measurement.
{"formula": "Y2ScZn3", "space_group": "P4/mmm", "property": "plasma frequency and Fermi velocity", "method": {"name": "r²SCAN", "program": "The DFT code and BoltzTraP2 26.3.1", "known_error": "In our tests on 28 metals, its plasma frequencies missed the measured ones by 13% in the median and were mostly too high, most of all in the magnets Fe and FeSn, at 1.7 and 2.6 times the measured."}, "notes": ["BoltzTraP2 interpolated the bands from 980 irreducible k-points. The sums over the Fermi surface are at 300 K, without spin–orbit coupling. The plasma frequency is Drude's, unscreened. All electrons are taken to have one mean free path λ, which isn't calculated. Correlations that make electrons heavier are left out."], "structure": {"cell": {"a": 3.483, "c": 10.489}, "sites": [["Y", "2g", 0, 0, 0.3261], ["Sc", "1a", 0, 0, 0], ["Zn", "1d", 0.5, 0.5, 0.5], ["Zn", "2h", 0.5, 0.5, 0.145]], "relaxed_in": "r²SCAN", "starting_structure": "a calculated one from the Alexandria database"}, "values": {"plasma_frequency_eV": 4.01, "rms_fermi_velocity_1e5_m_per_s": 3.87, "resistivity_times_mean_free_path_1e-16_ohm_m2": 12.8, "lowest_plasma_frequency_eV": 3.48, "highest_plasma_frequency_eV": 4.25, "resistivity_times_mean_free_path_along_best_axis_1e-16_ohm_m2": 11.6, "resistivity_times_mean_free_path_along_worst_axis_1e-16_ohm_m2": 16.0}, "ground_state": {"method": "r²SCAN", "program": "dft", "energy_above_hull_meV_per_atom": 9, "magnetic_order": "none"}, "notes_on_the_results": {"notes": ["The plasma frequency is 4.25 eV in the ab plane and 3.48 along c, with a root mean square of 4.01. On their own k-mesh, these sums have 0.87 states per eV and atom at the Fermi level.", "The resistivity times λ is 11.6 × 10⁻¹⁶ Ω m² in the ab plane and 16.0 along c, with a harmonic mean of 12.8."]}, "run_times": {"this_property": ["r²SCAN single point with band energies, 2 runs (6 atoms, 384 k-points): 11 s (bands at 72 k-points) and 13 s (bands at 164 k-points) on 4 vCPUs (AMD EPYC).", "r²SCAN single point with band energies, 5 runs (6 atoms, 384 k-points): from 7 s (bands at 320 k-points) to 10 s (bands at 980 k-points) on 16 vCPUs (AMD EPYC), summing to 40 s.", "BoltzTraP2, band interpolation and Boltzmann transport, 4 runs (6 atoms, 6 bands): from 6 s (72 irreducible k-points) to 16 s (980 irreducible k-points) on 4 vCPUs (Intel Xeon), summing to 38 s.", "Together these used 15 vCPU-minutes."]}}